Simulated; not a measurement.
{"what": "Modifying a surface, as before an etch: added F, on bare GaN(10-10)", "coverage": "2 F atoms in the cell, which is 2.0 per nm², or 1/3 for each (1×1) cell of the unreconstructed face", "series": "The coverage changes, through 2, 4, 6, 8, 12 and 18 in the cell.", "method": "Plane-wave PAW DFT in our DFT code, with a smooth cutoff centred on 570 eV, a Γ-centred 2×2 mesh, a dipole correction, and Gaussian smearing of 0.02 eV, extrapolated to zero. Slabs and gases were relaxed in r²SCAN+rVV10. RPBE, rev-vdW-DF2 and HSE06 are single points on the r²SCAN+rVV10 structures and lattice, and of those only rev-vdW-DF2 has dispersion. The cell keeps the untreated lattice, so a modified layer can be strained. Energies have no zero-point, thermal or spin–orbit terms, and none is a barrier. Each slab's energy had a search for lower electronic states, spin-polarised ones included (a lighter one in HSE06). Each gas is the lowest of a few shapes, in each functional's own lowest spin, which needn't be the measured ground state.", "starting_surface": "Ga₄₈N₄₈, over 98.6 Å². The slab was cut from the bulk crystal, with 4 bilayers and a bare, relaxed back. The lowest 2 are held.", "search": "Basin hopping with short anneals, on the learned potentials PET-MAD-XS and PET-MAD-S (1.6), which have no spin, tried 6,794 structures, with the added atoms on the surface, in its bonds and beneath it. The lowest structures on like materials, at a neighbouring coverage (after a further search) and with other added elements were also tried here, first on a learned potential. The surface's own atoms could move, but none was added or lost. A structure didn't count if a molecule had come off, if two like added atoms had bonded, if one lay among the held atoms, or if it stood over 6 Å above the starting top. DFT calculated 8 of them and relaxed 6, with PET-MAD-S choosing the optimiser's steps. DFT ranked them without spin, apart from the few that had a search for lower states, and then tried 6 of the others again with spin. The lowest in this cell needn't be the real surface's form, nor one that it can reach.", "known_errors": "This surface's values haven't been checked against measurements. On elemental metals, r²SCAN+rVV10 overbound 14 measured adatoms by a mean 12% of their bonds (0.41 eV), and RPBE erred by 5%. Against nine measured enthalpies of reactions among main-group gases, the bare electronic energies were off by a mean 2% (0.16 eV) in r²SCAN+rVV10, 8% in RPBE, 5% in rev-vdW-DF2 and 2% in HSE06. Against four of tungsten's fluorides, which also lack spin–orbit coupling, r²SCAN+rVV10 overbound by a mean 7% (0.9 eV). Removal energies haven't been checked against measurements, and aren't etch rates. They can jump by several eV between coverages, with how well the hole heals. Of about 1,600 whose remaining atoms another calculation also reached, a fifth were over 10% lower with the rest in its lowest known form. RPBE's removal energies can be far below the others'. In one test each on Si, TiN and HfO₂, relaxing the slabs in RPBE at its own volume raised them by 1, 5 and 19% (up to 0.65 eV), which closed under a fifth of that difference. A second search, twice as hard and from another seed, ended over 0.05 eV a cell above or below the first in 3 of 78 plain overlayers, and in 33 of 76 rebuilt layers. Those 33 differed by a median 3% of the mean reaction energy (0.04 eV), and four by over 10%. On the same structures and one k-point, VASP differed from our DFT code by a mean 0.7% in both 173 reaction energies (0.01 eV) and 100 removal energies (0.03 eV).", "lowest_structure_in_r²SCAN+rVV10": "The added atoms lie on the surface, and break none of its back bonds.", "reaction_energies_eV (negative is downhill)": [{"reaction": "1/2 F₂(g) → F(surface)", "mean_from_the_starting_surface": {"r²SCAN+rVV10": -3.2, "RPBE": -2.65, "rev-vdW-DF2": -2.79, "HSE06": -3.0}, "methods_on_its_sign": "they agree"}, {"reaction": "F(g) → F(surface)", "mean_from_the_starting_surface": {"r²SCAN+rVV10": -4.06, "RPBE": -3.63, "rev-vdW-DF2": -3.97, "HSE06": -3.77}, "methods_on_its_sign": "they agree"}, {"reaction": "HF(g) → F(surface) + 1/2 H₂(g)", "mean_from_the_starting_surface": {"r²SCAN+rVV10": -0.39, "RPBE": 0.04, "rev-vdW-DF2": -0.08, "HSE06": -0.09}, "methods_on_its_sign": "they disagree, though the two with dispersion agree"}], "the_modified_layer": {"about": "All in r²SCAN+rVV10, as means over each group. For the surface's own atoms, two numbers are the values before and after the modification. Bonds are judged by distance. A back bond joins two of the starting surface's atoms, other than H and terminal groups, and counts as broken once it's 25% longer or another atom has gone into it. ICOHP (more negative for a stronger covalent bond, and not a bond energy) and the bond order ICOBI come from our DFT code's own, still provisional projection, and compare only between bonds of the same elements. Bader's charges are left out where their basins are in doubt. Löwdin's depend on the projection, and show only trends.", "added_atoms": [{"atoms": "2 F, bonded to 1 Ga", "height_over_those_Å": 1.64, "Bader_charge_e": -0.74, "Löwdin_charge_e": -0.5, "F–Ga": {"length_Å": 1.76, "ICOHP_eV": -7.18, "ICOBI": 0.67}}], "lowest_and_highest_added_atom_over_the_starting_top_Å": [1.66, 1.66], "mean_distance_to_the_nearest_like_added_atom_Å": {"F": 5.17}, "the_surface's_atoms": [{"atoms": "2 Ga, bonded to 1 F of the added atoms", "rise_Å": 0.27, "Bader_charge_e": [1.55, 1.81], "change_of_Löwdin_charge_e": 0.15, "back_bonds_an_atom": {"before": 3.0, "kept": 3.0}, "kept_back_bonds": {"to": "N", "length_Å": [1.867, 1.931], "ICOHP_eV": [-6.69, -5.65], "ICOBI": [0.85, 0.641]}}], "broken_back_bonds_in_the_cell": 0, "the_cell's_net_and_summed_absolute_moments_μB": {"after": [2.0, 2.0]}}, "levels_eV": {"about": "The edges are the highest filled and lowest empty levels on the mesh, from the vacuum over the top face. The whole slab's are often states of its untreated back, so the upper half's take only levels with a third or more of their weight above about the starting slab's middle, and can jump by 1 eV or more as a level crosses that share. They are a thin slab's, which may be surface states, and aren't the bulk's ionisation energy or electron affinity.", "edges": {"r²SCAN+rVV10": {"before": {"whole_slab": [-5.87, -3.91], "upper_half": [-5.87, -3.91]}, "after": {"whole_slab": [-7.0, -5.95], "upper_half": [-7.03, -5.95]}}, "HSE06": {"before": {"whole_slab": [-6.27, -3.46], "upper_half": [-6.27, -3.46]}, "after": {"whole_slab": [-7.45, -5.45], "upper_half": [-7.49, -5.45]}}}, "rise_of_the_vacuum_level_over_the_held_atoms'_potential": {"r²SCAN+rVV10": 1.11, "RPBE": 1.18, "rev-vdW-DF2": 1.16, "HSE06": 1.15}}, "other_structures": {"others_that_r²SCAN+rVV10_relaxed_to_within_0.01_to_0.2_eV_a_cell": 0}, "structure": {"about": "Relaxed in r²SCAN+rVV10, in Cartesian Å, and without its 48 deepest atoms.", "cell": [[10.845, 0.0, 0.0], [-4.937, 9.095, 0.0], [0.0, 0.0, 29.0]], "added": ["F 0.80 8.51 12.79", "F 3.27 3.96 12.79"], "others": ["Ga 0.50 9.07 11.15", "Ga 2.97 4.52 11.15", "N 7.29 3.22 11.13", "N -0.77 4.74 11.13", "N 1.70 0.19 11.13", "N 4.82 7.77 11.13", "N 4.53 1.64 10.90", "N 2.06 6.19 10.90", "Ga 8.14 1.64 10.90", "Ga 0.10 3.16 10.90", "Ga -2.37 7.71 10.90", "Ga 5.67 6.19 10.90", "Ga -2.46 4.53 10.35", "Ga 5.92 9.08 10.35", "Ga 0.26 6.04 10.28", "Ga 2.73 1.49 10.28", "Ga 5.64 3.07 10.28", "Ga 3.17 7.62 10.28", "N -3.39 6.24 10.26", "N 9.93 1.69 10.26", "N -0.60 7.76 10.23", "N 1.87 3.22 10.23", "N 7.13 0.19 10.23", "N 4.66 4.73 10.23", "N -2.17 4.00 8.41", "N 6.21 8.54 8.41", "N 3.10 0.96 8.39", "N 5.88 2.47 8.39", "N 0.63 5.51 8.39", "N 3.41 7.02 8.39", "Ga 6.80 0.76 8.37", "Ga -0.91 8.35 8.37", "Ga 1.56 3.81 8.37", "Ga 4.33 5.31 8.37", "Ga 9.60 2.29 8.36", "Ga -3.71 6.84 8.36", "Ga 6.99 3.80 7.50", "Ga -1.08 5.30 7.50", "Ga 1.39 0.76 7.50", "Ga 4.52 8.34 7.50", "Ga 1.72 6.83 7.50", "Ga 4.19 2.28 7.50", "N 6.05 5.51 7.48", "N -2.00 7.02 7.48", "N 8.51 0.96 7.48", "N 0.47 2.48 7.48", "N 0.79 8.54 7.47", "N 3.26 3.99 7.47"]}, "run_times": ["r²SCAN+rVV10 relaxation of the starting surface in our DFT code, with other functionals' single points (96 atoms): 776 s on 16 vCPUs (AMD EPYC).", "r²SCAN+rVV10 relaxations of a gas in our DFT code, with other functionals' single points, 4 runs (1 to 2 atoms): 29 to 1,851 s each on 8 vCPUs (AMD EPYC).", "relaxations with the treatment undone, on the learned potential PET-MAD-S (1.6): 23 s on 16 vCPUs (AMD EPYC 9755).", "HSE06 single points in our DFT code, from r²SCAN+rVV10's states, 2 runs (96 to 98 atoms): 29 to 38 s each on one H100.", "basin hopping on the learned potentials PET-MAD-XS and PET-MAD-S (1.6), 4 runs (98 atoms): 1,131 to 2,656 s each on 16 vCPUs (AMD EPYC).", "r²SCAN+rVV10 relaxations of a coverage's candidates in our DFT code, with other functionals' single points, 2 runs (98 atoms): 2,524 to 3,396 s each on 16 vCPUs (AMD EPYC, Intel Xeon 6975P-C).", "relaxations with a learned potential, and not DFT, 4 runs (98 atoms): 1 to 3 s each on one shared H100.", "a look for atoms to remove, on the learned potential PET-MAD-S (1.6): 2 s on 16 vCPUs (Intel Xeon)."]}